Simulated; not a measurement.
{"material": "amorphous SiO₂/largely crystalline HfO₂ with an oxide layer of 50% Ag and 50% Lu, at 10.9×10¹⁴ cations/cm²", "family": "thinner and thicker dipole layers between amorphous silica and largely crystalline hafnia", "design": {"dopant": "Lu", "codopant": "Ag", "share": 50, "cations": 12}, "added_cations_1e14_per_cm2": {"Ag": 5.44, "Lu": 5.44}, "method": "Learned potentials made this structure. NEP89 quenched the two films, and PET-MAD relaxed them, and then, with every mass set to 25 u, melted the middle of the stack at 5000 K, held it at 3200 K for 4.5 ps, cooled it to 1400 K in 9 ps and then to 100 K, and relaxed it. r²SCAN at 500 eV (PAW, Γ point, dipole correction) then relaxed it for up to 12 steps, towards 0.12 eV/Å. Atoms tagged 0 stayed where the potentials put them, and those tagged 2 moved as one body. The undoped stacks' and crystalline oxides' values were calculated beforehand in the DFT code, with the same PAW files. A threshold shift is the vacuum step of a blank, which is the same stack with a layer of HfO₂, less this stack's. The blank's layer has as many cations as this one. What HSE06 adds to the blank is taken from a blank with eight. No cell was tested for whether bonds still join the silica to the hafnia.", "check_against_measurements": "At this dose the method failed its check. With La, Al and Y, mean shifts from the blank were 0.37 V off, where predicting no shift gives 0.29, though the three came out in the measured order. From the stack with no layer, which wasn't the check's zero, they were 0.20 V off. The measured values were interpolated or scaled from other doses, and the other elements and quantities are unchecked at this one. No measured shift was compared for Ag. No measured shift was compared for Lu.", "limits": "There is no silicon channel, gate metal or fixed charge, and the layer was put at the interface by hand. The potentials have no explicit long-range electrostatics. PET-MAD's energies favour large dipoles more than r²SCAN's do, so it probably exaggerates differences between layers. The slab's free faces can set its gap. The melt's height is fixed by an assumed volume for each oxide, which the added thickness mostly repeats.", "note": "This is one small glass. Its step scatters from glass to glass by 0.6 to 1.2 V, depending on the layer, so only the mean of many is a prediction. A state's shares are as the DFT code divides it among the atoms, and another division would give other shares.", "zero_of_the_shifts": "The blank only adds HfO₂ to HfO₂, which should shift nothing, yet its vacuum step lies 0.41 ± 0.05 V from that of the stack with no layer, for an unknown cause. So the zero of these shifts is unsure by about that much, and those from the blank were mostly more negative than the measured ones.", "threshold_shift_of_all_cells_V": {"mean": -1.001, "standard_error": 0.092, "cells": 122, "mean_from_the_stack_with_no_layer": -0.573}, "r2SCAN": {"vacuum_step_hafnia_less_silica_eV": -1.02, "slab_gap_eV": 2.664, "highest_filled_state_shares": {"O": 0.44, "Si": 0.01, "Hf": 0.01, "Lu": 0.01, "Ag": 0.53}, "lowest_empty_state_shares": {"O": 0.49, "Si": 0.08, "Hf": 0.01, "Lu": 0.03, "Ag": 0.39}, "threshold_shift_V": -0.53, "largest_force_left_eV_per_angstrom": 0.08, "dopants": {"Ag": {"effective_coordination_number": 3.34, "oxygen_bond_angstrom": 2.352, "share_of_its_oxygens_on_Si": 0.65, "share_of_its_oxygens_on_Hf": 0.35}, "Lu": {"effective_coordination_number": 5.8, "oxygen_bond_angstrom": 2.231, "share_of_its_oxygens_on_Si": 0.32, "share_of_its_oxygens_on_Hf": 0.71}}, "Si_O_Si_bridges": 42, "oxygens_on_one_Si": 12, "O_O_bonds": 0}, "structure_from_the_learned_potentials": {"cell_angstrom": [10.5, 10.5, 30.0], "elements": "O Si Si O O O Si O O O O Si O Si Si O Si Si O O O Si Si O O O O O O O O O Si O O O Si Si O O O Si O O O O Si O Si O Si O O O O Si O O Si Si O O Si Si O O Si O Si O O O Hf O O Hf O O Hf O O O Hf Hf Hf O O Hf O O Hf O O Hf O O O Hf O O O O O O Hf Hf O O O O O O O O O O O Hf Hf O O O O O O Hf Hf O O Hf O O Hf Hf Hf O O O O Hf O Hf Hf Hf O O O Lu O Lu O Ag Lu Ag Ag Lu O Ag Ag O O Lu O Ag O Lu O O", "tags": "110111100111101011111011101101111001010000000011000001100111110010010000122122112221122122111222111111122111211212221221112122122211222221111221111111111111111111111111", "positions_angstrom": [[10.288, 2.025, 16.751], [2.149, 8.38, 9.361], [0.545, 3.571, 8.875], [4.695, 7.519, 13.318], [10.374, 4.375, 10.1], [1.976, 1.537, 11.801], [4.372, 3.633, 12.645], [4.433, 6.752, 5.288], [5.133, 9.379, 5.784], [8.023, 10.128, 12.19], [4.87, 5.513, 9.518], [9.507, 5.537, 10.832], [10.263, 0.794, 12.647], [8.955, 9.348, 6.924], [3.952, 0.858, 14.209], [5.259, 4.156, 5.344], [0.953, 7.643, 12.027], [1.21, 1.312, 13.232], [0.393, 8.451, 13.293], [4.041, 2.377, 13.605], [8.388, 4.898, 11.836], [8.358, 6.497, 8.178], [3.445, 6.538, 13.427], [5.982, 3.747, 12.404], [6.988, 6.699, 16.664], [4.256, 7.725, 7.725], [8.841, 6.509, 9.717], [10.423, 6.432, 11.761], [6.817, 6.023, 8.102], [3.848, 4.976, 13.326], [8.116, 2.302, 11.808], [4.979, 10.4, 13.453], [4.678, 10.402, 9.398], [9.848, 2.943, 7.9], [9.446, 10.3, 8.138], [2.339, 0.334, 13.994], [4.066, 5.213, 5.722], [2.82, 2.195, 10.584], [5.896, 3.523, 7.754], [5.955, 1.586, 5.829], [10.474, 4.151, 5.611], [6.244, 3.152, 6.208], [1.408, 8.662, 7.961], [2.59, 8.597, 5.721], [10.284, 9.016, 5.999], [8.441, 7.936, 7.498], [7.328, 3.694, 11.525], [1.624, 2.513, 9.488], [6.064, 0.06, 6.442], [7.864, 3.404, 6.022], [1.165, 8.214, 6.428], [2.559, 4.74, 5.274], [1.379, 4.453, 7.777], [5.757, 9.756, 10.4], [3.342, 9.448, 9.472], [1.242, 4.994, 6.226], [0.971, 6.608, 6.257], [2.596, 6.803, 9.381], [0.173, 3.165, 15.609], [8.598, 1.051, 12.731], [1.304, 4.059, 16.425], [6.98, 3.955, 9.962], [9.262, 3.897, 6.686], [3.867, 6.323, 8.515], [3.986, 1.312, 9.904], [5.434, 0.229, 7.942], [4.122, 8.143, 6.127], [1.133, 8.555, 10.642], [6.134, 4.733, 8.815], [9.126, 5.378, 7.328], [7.634, 10.082, 6.285], [3.843, 5.244, 7.321], [9.69, 10.488, 17.207], [5.551, 7.749, 22.909], [5.55, 10.473, 22.716], [3.937, 10.326, 17.585], [9.051, 7.749, 22.908], [7.303, 5.263, 24.67], [2.13, 5.378, 20.526], [7.274, 1.192, 21.04], [9.053, 10.472, 22.716], [0.3, 2.822, 24.72], [9.051, 3.97, 24.297], [5.572, 10.474, 20.54], [7.248, 8.239, 18.055], [3.8, 5.264, 24.671], [9.049, 2.498, 22.908], [5.825, 5.304, 17.506], [3.8, 8.072, 24.723], [7.3, 2.821, 24.726], [7.479, 2.566, 19.282], [0.398, 1.152, 20.948], [1.964, 6.116, 18.698], [9.052, 9.219, 24.299], [0.302, 8.071, 24.722], [0.302, 0.014, 24.673], [7.071, 4.115, 20.54], [3.844, 2.572, 19.536], [5.941, 6.716, 18.956], [0.536, 8.81, 20.615], [7.382, 6.556, 21.164], [6.885, 3.618, 17.698], [2.827, 1.574, 18.248], [0.3, 5.264, 24.671], [2.052, 3.969, 24.297], [8.876, 5.249, 20.545], [4.655, 4.403, 19.317], [9.386, 3.549, 19.581], [7.301, 0.012, 24.673], [0.805, 0.014, 18.602], [5.575, 1.454, 19.09], [9.053, 5.223, 22.713], [2.034, 3.488, 20.006], [2.052, 10.472, 22.716], [5.552, 5.223, 22.715], [5.552, 2.498, 22.91], [4.253, 0.859, 15.801], [5.552, 3.97, 24.298], [7.3, 6.634, 23.197], [5.697, 9.394, 17.586], [2.946, 8.957, 16.774], [0.292, 6.095, 20.928], [2.052, 2.498, 22.908], [8.804, 1.114, 18.78], [3.801, 2.822, 24.723], [3.801, 1.383, 23.199], [2.171, 5.801, 16.657], [7.302, 8.071, 24.725], [2.05, 5.223, 22.714], [2.051, 9.219, 24.298], [3.788, 6.381, 21.098], [6.98, 9.209, 20.012], [0.3, 6.633, 23.196], [5.552, 9.22, 24.299], [0.3, 1.383, 23.198], [2.051, 7.75, 22.906], [3.801, 0.013, 24.674], [0.9, 2.507, 14.265], [7.501, 7.87, 13.674], [1.804, 10.238, 20.458], [8.11, 9.436, 16.372], [7.3, 1.384, 23.199], [3.8, 6.634, 23.197], [5.652, 5.64, 20.625], [9.149, 8.969, 18.575], [2.566, 6.693, 14.797], [0.074, 9.967, 15.543], [8.941, 9.269, 14.241], [9.475, 4.13, 15.155], [0.499, 2.256, 18.901], [2.406, 6.983, 12.251], [0.178, 0.291, 9.889], [1.632, 8.666, 15.205], [7.924, 10.16, 9.718], [5.644, 8.075, 15.36], [9.004, 10.17, 20.472], [3.581, 3.47, 11.222], [6.542, 0.551, 15.643], [8.451, 5.972, 14.289], [3.8, 1.359, 21.115], [4.109, 5.368, 16.644], [6.076, 8.958, 12.435], [0.729, 7.278, 16.675], [9.071, 5.237, 16.988], [3.737, 9.748, 19.684], [0.222, 7.516, 18.821], [8.924, 6.368, 18.885], [8.306, 0.981, 14.302]]}, "structure_after_r2SCAN": {"cell_angstrom": [10.5, 10.5, 30.0], "elements": "O Si Si O O O Si O O O O Si O Si Si O Si Si O O O Si Si O O O O O O O O O Si O O O Si Si O O O Si O O O O Si O Si O Si O O O O Si O O Si Si O O Si Si O O Si O Si O O O Hf O O Hf O O Hf O O O Hf Hf Hf O O Hf O O Hf O O Hf O O O Hf O O O O O O Hf Hf O O O O O O O O O O O Hf Hf O O O O O O Hf Hf O O Hf O O Hf Hf Hf O O O O Hf O Hf Hf Hf O O O Lu O Lu O Ag Lu Ag Ag Lu O Ag Ag O O Lu O Ag O Lu O O", "tags": "110111100111101011111011101101111001010000000011000001100111110010010000122122112221122122111222111111122111211212221221112122122211222221111221111111111111111111111111", "positions_angstrom": [[10.569, 2.364, 16.574], [2.176, 8.415, 9.343], [0.545, 3.571, 8.875], [4.842, 7.743, 13.161], [10.401, 4.397, 10.099], [2.167, 1.603, 11.77], [4.449, 3.823, 12.506], [4.433, 6.752, 5.288], [5.133, 9.379, 5.784], [8.181, 10.335, 12.139], [4.879, 5.527, 9.518], [9.596, 5.614, 10.814], [10.434, 0.988, 12.566], [8.955, 9.348, 6.924], [4.113, 1.134, 14.152], [5.259, 4.156, 5.344], [1.029, 7.762, 11.967], [1.376, 1.497, 13.185], [0.506, 8.598, 13.226], [4.099, 2.632, 13.525], [8.444, 5.041, 11.813], [8.358, 6.497, 8.178], [3.595, 6.767, 13.26], [6.068, 3.85, 12.322], [7.282, 7.069, 16.495], [4.256, 7.725, 7.725], [8.915, 6.559, 9.688], [10.553, 6.501, 11.715], [6.817, 6.023, 8.102], [3.983, 5.211, 13.121], [8.269, 2.46, 11.714], [5.131, 10.676, 13.389], [4.685, 10.454, 9.384], [9.848, 2.943, 7.9], [9.446, 10.3, 8.138], [2.517, 0.558, 13.989], [4.066, 5.213, 5.722], [2.896, 2.283, 10.517], [5.896, 3.523, 7.754], [5.955, 1.586, 5.829], [10.474, 4.151, 5.611], [6.244, 3.152, 6.208], [1.408, 8.662, 7.961], [2.59, 8.597, 5.721], [10.284, 9.016, 5.999], [8.441, 7.936, 7.498], [7.426, 3.817, 11.477], [1.635, 2.528, 9.478], [6.064, 0.06, 6.442], [7.864, 3.404, 6.022], [1.165, 8.214, 6.428], [2.559, 4.74, 5.274], [1.379, 4.453, 7.777], [5.799, 9.87, 10.38], [3.371, 9.482, 9.466], [1.242, 4.994, 6.226], [0.971, 6.608, 6.257], [2.6, 6.827, 9.372], [0.431, 3.5, 15.44], [8.776, 1.251, 12.663], [1.58, 4.384, 16.251], [7.066, 4.013, 9.914], [9.262, 3.897, 6.686], [3.867, 6.323, 8.515], [4.029, 1.39, 9.811], [5.434, 0.229, 7.942], [4.122, 8.143, 6.127], [1.12, 8.656, 10.574], [6.134, 4.733, 8.815], [9.126, 5.378, 7.328], [7.634, 10.082, 6.285], [3.843, 5.244, 7.321], [9.956, 10.855, 17.042], [5.882, 8.2, 22.701], [5.88, 10.923, 22.508], [4.19, 10.626, 17.448], [9.381, 8.2, 22.7], [7.633, 5.714, 24.462], [2.46, 5.78, 20.33], [7.59, 1.626, 20.84], [9.384, 10.923, 22.508], [0.63, 3.273, 24.512], [9.381, 4.421, 24.089], [5.9, 10.899, 20.342], [7.556, 8.609, 17.911], [4.13, 5.714, 24.463], [9.379, 2.949, 22.7], [6.101, 5.682, 17.31], [4.13, 8.522, 24.514], [7.631, 3.272, 24.518], [7.794, 2.983, 19.078], [0.71, 1.591, 20.738], [2.309, 6.536, 18.521], [9.382, 9.67, 24.091], [0.632, 8.522, 24.514], [0.632, 0.465, 24.465], [7.401, 4.524, 20.348], [4.162, 2.967, 19.312], [6.226, 7.113, 18.755], [0.858, 9.24, 20.466], [7.703, 6.972, 20.955], [7.191, 4.011, 17.487], [3.102, 1.901, 18.123], [0.63, 5.715, 24.463], [2.382, 4.42, 24.089], [9.191, 5.654, 20.348], [4.994, 4.793, 19.113], [9.705, 3.972, 19.348], [7.631, 0.463, 24.465], [1.097, 0.368, 18.407], [5.891, 1.862, 18.88], [9.383, 5.674, 22.505], [2.36, 3.906, 19.781], [2.382, 10.923, 22.508], [5.882, 5.674, 22.506], [5.882, 2.949, 22.702], [4.472, 1.232, 15.723], [5.882, 4.421, 24.089], [7.631, 7.085, 22.989], [5.968, 9.761, 17.475], [3.291, 9.227, 16.558], [0.616, 6.513, 20.704], [2.382, 2.948, 22.7], [9.114, 1.518, 18.603], [4.131, 3.273, 24.515], [4.131, 1.834, 22.991], [2.434, 6.134, 16.506], [7.632, 8.522, 24.516], [2.38, 5.674, 22.506], [2.381, 9.67, 24.09], [4.114, 6.785, 20.898], [7.3, 9.626, 19.853], [0.63, 7.084, 22.988], [5.882, 9.67, 24.091], [0.63, 1.834, 22.99], [2.381, 8.2, 22.698], [4.131, 0.464, 24.466], [1.106, 2.785, 14.103], [7.634, 8.117, 13.638], [2.111, 10.667, 20.266], [8.353, 9.788, 16.267], [7.63, 1.834, 22.991], [4.131, 7.085, 22.988], [5.976, 6.05, 20.417], [9.456, 9.355, 18.431], [2.749, 6.963, 14.637], [0.301, 10.281, 15.377], [9.105, 9.488, 14.183], [9.731, 4.453, 14.988], [0.817, 2.647, 18.7], [2.526, 7.2, 12.116], [0.114, 0.333, 9.957], [1.852, 8.963, 15.064], [7.888, 10.274, 9.632], [5.729, 8.392, 15.304], [9.323, 10.59, 20.284], [3.655, 3.591, 11.094], [6.76, 0.993, 15.573], [8.595, 6.241, 14.203], [4.147, 1.814, 20.913], [4.377, 5.728, 16.45], [6.22, 9.195, 12.41], [0.988, 7.618, 16.538], [9.364, 5.597, 16.821], [4.043, 10.136, 19.552], [0.531, 7.912, 18.681], [9.205, 6.783, 18.7], [8.508, 1.25, 14.232]]}, "run_times": ["melt and quench of 2 cells with the learned potential PET-MAD, 64 runs (168 atoms): 2,308 to 5,326 s each on 4 vCPUs (AMD EPYC, Intel Xeon).", "r²SCAN relaxation, 125 runs (168 atoms): 147 to 1,434 s each on 16 vCPUs (AMD EPYC, Intel Xeon).", "HSE06 single point, 4 runs (168 atoms): 546 to 1,213 s each on 16 vCPUs (AMD EPYC, Intel Xeon)."]}